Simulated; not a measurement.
{"formula": "Rb2AgZnF6", "space_group": "I4/mmm", "property": "effective masses", "method": {"name": "r²SCAN without spin–orbit coupling or phonons, as the bare bands' conductivity masses, averaged over each edge's carriers at 300 K", "program": "The DFT code and BoltzTraP2 26.3.1"}, "notes": ["A carrier's mass is the harmonic mean over directions.", "The distance to the next band is the least at one k-point, among the states within 0.1 eV of the edge.", "The masses are averaged over magnetic domains.", "The moments are held in their order, which a real crystal may have lost at 300 K. Another order, even of nearly the same energy, can halve or double a heavy mass.", "The remaining notes are on the crystal's structure and ground state.", "r²SCAN can choose the wrong magnetic order, or give one to a crystal that really has none."], "caution": "Some of these results are doubtful; see the notes after them.", "structure": {"cell": {"a": 5.911, "c": 8.837}, "sites": [["Rb", "4d", 0, 0.5, 0.25], ["Ag", "2a", 0, 0, 0], ["Zn", "2b", 0, 0, 0.5], ["F", "4e", 0, 0, 0.2806], ["F", "8h", 0.2536, 0.2536, 0]], "relaxed_in": "r²SCAN", "starting_structure": "a calculated one from the Alexandria database"}, "values": {"electron_mass_mₑ": 3.7, "electron_masses_by_direction_mₑ": {"in the ab plane": 3.0, "along c": 6.5}, "electron_density_of_states_mass_mₑ": 5.6, "effective_density_of_conduction_states_at_300_K_per_cm3": 3.3e+20, "distance_to_the_next_conduction_band_of_its_spin_eV": 4.39, "hole_mass_mₑ": 1.6, "hole_masses_by_direction_mₑ": {"in the ab plane": 2.9, "along c": 0.88}, "hole_density_of_states_mass_mₑ": 2.2, "effective_density_of_valence_states_at_300_K_per_cm3": 8.1e+19, "distance_to_the_next_valence_band_of_its_spin_eV": 0.22}, "ground_state": {"method": "r²SCAN", "program": "dft", "energy_above_hull_meV_per_atom": 11, "magnetic_order": "antiferromagnetic"}, "notes_on_the_results": {"notes": ["The gap of these bands, 0.57 eV, is well under HSE06's, 2.16, so their edges may be other states than the real ones, or have other shapes.", "The magnetic cell is twice as large as the crystal's primitive cell. That folds the bands, so the next band can be the same one, brought from another wavevector.", "The remaining notes are on the crystal's structure and ground state.", "Without a U, the gap in r²SCAN of a compound with moments on an open d shell can be several times too narrow."], "on_the_method": {"known_error": "We have no test on magnets or on bands as narrow as its electrons', whose masses depend strongly on the functional, and whose real carriers often hop as small polarons."}}, "run_times": {"this_property": ["r²SCAN single point with band energies, 5 runs (20 atoms, 256 k-points, spin-polarised): from 40 s (bands at 57 k-points) to 2.0 min (bands at 297 k-points) on 16 vCPUs (Intel Xeon), summing to 6.5 min.", "BoltzTraP2, band interpolation and Boltzmann transport (20 atoms, 8 bands, 583 irreducible k-points): 7 s on 4 vCPUs (AMD EPYC).", "Together these used 1.7 vCPU-hours."]}}